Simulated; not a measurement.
{"title": "The residual resistivity of TiAl (L10) with Ti on sites of Al, 5.9 for each 100 of all its sites, which is 12% of its Al sites", "composition, at.%": {"Ti": 55.9, "Al": 44.1}, "the perfect crystal": "TiAl (L10), P4/mmm (123)", "series": ["The residual resistivity of TiAl (L10) with Ti on sites of Al", "The residual resistivity of TiAl (L10) with defects, about 6 for each 100 of all the crystal's sites", "The residual resistivity of aluminides with the other element on sites of Al, about 6 for each 100 of all the crystal's sites"], "method": "The Kubo–Greenwood formula, summed by our own script on the levels and velocities of plane-wave PAW DFT in VASP 6.6.1, in r²SCAN, PBEsol and LDA, all on structures that PBEsol relaxed at 400 eV on 2×2×2 k-points. Each method has one self-consistent run on each cell, on 8 other inequivalent k-points, at 400 eV, with a Gaussian smearing of 0.1 eV and the PBE PAW datasets Al and Ti_pv. The runs have no spin, and no moments were tried. A periodic cell conducts perfectly by itself, so each one's conductivity, as a mean over directions, was summed with an added scattering rate η of 0.1 to 0.5 eV (a Lorentzian's half width), and fitted to 1/(ρ + aη) + cη. The result is the cells' mean ρ, and the extrapolation is our own. The atoms are at rest, so it leaves out phonons, as well as grain boundaries, surfaces, spin–orbit coupling and localisation beyond the cell.", "structures found by": "Three supercells of different shapes each had 102 Ti and 102 Al sites. In each, 12 random Al atoms were replaced by Ti. Each cell was shaken and relaxed on the learned potential PET-MAD, and PBEsol then relaxed its atoms and its cell. The disorder is frozen in, and wasn't annealed. We didn't calculate whether the crystal would hold so much, or would hold it in this form, so a real film may instead have other defects, clusters or a second phase.", "our tests": "We compared about 680 of our results with about 3 defects for each 100 sites, in PBEsol, with the dilute limit by another method and program, which they needn't match exactly. In hosts with ample carriers, about 530 defects with no spin gave a median of 0.99 times that limit, with four fifths between 0.78 and 1.22 times, and all between 0.3 and 2.5. Another 70 weak scatterers, whose limit is under 5 µΩ·cm, gave 0.8 to 2.3 times, and 34 that were run with spin 0.2 to 1.9. In semimetals and other hosts with few carriers, 46 gave 0.1 to 3.3 times. That leaves out the cases that we call unresolved and ten whose guests lay in another place, and no larger amount was compared. The functionals share these errors, so their spread is no bound on them.", "lab check": "This method narrowly passed its lab check on crystals. r²SCAN (or PBEsol, for three with moments) was off by a factor of 1.32 on average, where our limit for passing is 1.35, against the measured residual resistivities of 21 crystals with 2 to 26% of vacancies or solutes. It gave 0.6 to 1.3 times the measured value, but 3.5 times for one nitride whose perfect crystal is unstable. It put in the right order all ten pairs that differ only in amount, and whose measured values differ by over 20%. None had interstitials or exchanged atoms, and none was of NiAl, TiN, Ru, Mo, Rh or Ir.", "doubts": ["These cells have no spin, though r²SCAN gives their host or guest moments in some of our other runs. So r²SCAN's value may not be for its own lowest state."], "results": {"r²SCAN": {"the residual resistivity, in µΩ·cm": 90.3, "the same from each cell alone, µΩ·cm": [90.0, 89.6, 91.3], "the same from η of 0.2 to 0.6 eV, µΩ·cm": 94.3, "the same for the perfect crystal, which should give zero, µΩ·cm": 2.1, "states at the Fermi level, per eV and atom": 0.87, "the perfect crystal's states there": 0.75}, "PBEsol": {"the residual resistivity, in µΩ·cm": 87.2, "the same from each cell alone, µΩ·cm": [87.5, 86.5, 87.5], "the same from η of 0.2 to 0.6 eV, µΩ·cm": 91.2, "the same for the perfect crystal, which should give zero, µΩ·cm": 2.7, "states at the Fermi level, per eV and atom": 0.96, "the perfect crystal's states there": 0.89}, "LDA": {"the residual resistivity, in µΩ·cm": 86.9, "the same from each cell alone, µΩ·cm": [87.2, 86.3, 87.2], "the same from η of 0.2 to 0.6 eV, µΩ·cm": 90.9, "the same for the perfect crystal, which should give zero, µΩ·cm": 2.8, "states at the Fermi level, per eV and atom": 0.97, "the perfect crystal's states there": 0.91}}, "the methods' range, as % of their mean": 4, "the resistivity over the number of defects for each 100 of all the sites, µΩ·cm": {"r²SCAN": 15, "PBEsol": 15, "LDA": 15}, "the relaxed cells, in PBEsol": {"density, g/cm³": 4.04, "the perfect crystal's density, g/cm³": 3.94, "swelling over the perfect crystal with as many sites, % by volume (unsure by 0.5 points or more)": 0.7, "the largest principal strain of any cell against the perfect crystal, at equal volumes, % (unsure by up to 2 points)": 1.8, "rms move of the atoms from their sites, Å": 0.04, "shortest and typical distance from an atom of the first element to the nearest of the second, Å": {"Al–Al": [2.78, 2.81], "Al–Ti": [2.76, 2.8], "Ti–Ti": [2.72, 2.79]}}, "the first cell": {"vectors, Å": [[-0.005, 11.273, -7.995], [-14.107, -2.812, -3.999], [-5.647, 8.458, 11.994]], "atoms, Å": [["Al", -16.92, 14.1, -3.99], ["Al", -16.93, 5.63, 0.0], ["Al", -16.94, 5.65, 8.0], ["Al", -16.94, 8.46, -0.01], ["Al", -16.95, 8.48, 4.0], ["Al", -16.91, 11.28, -3.98], ["Al", -16.95, 11.28, 0.0], ["Al", -16.93, 11.28, 3.99], ["Al", -16.95, 14.1, 0.01], ["Al", -14.12, 0.02, -4.0], ["Al", -14.11, 11.27, -8.01], ["Al", -14.12, 2.83, -4.01], ["Al", -14.09, 2.81, 0.0], ["Al", -14.12, 14.08, -3.98], ["Al", -14.14, 5.67, -8.0], ["Al", -14.11, 5.64, -3.99], ["Al", -14.11, 5.62, 0.01], ["Al", -14.12, 5.65, 7.99], ["Al", -14.13, 8.46, -8.01], ["Al", -14.12, 8.46, -3.98], ["Al", -14.11, 8.44, 0.01], ["Al", -14.11, 8.47, 7.99], ["Al", -14.12, 11.27, -3.98], ["Al", -14.11, 11.27, 0.0], ["Al", -14.14, 11.28, 3.99], ["Al", -14.12, 14.1, 0.0], ["Al", -14.13, 14.1, 3.99], ["Al", -11.31, 0.02, -3.99], ["Al", -11.29, 11.26, -7.99], ["Al", -11.29, 2.83, -3.99], ["Al", -11.27, 2.8, 0.0], ["Al", -11.3, 14.08, -3.98], ["Al", -11.29, 5.64, -4.0], ["Al", -11.28, 5.61, 0.0], ["Al", -11.29, 5.64, 4.01], ["Al", -11.29, 5.66, 7.99], ["Al", -11.29, 8.44, -3.99], ["Al", -11.3, 8.43, 0.0], ["Al", -11.3, 8.44, 3.99], ["Al", -11.3, 8.49, 8.0], ["Al", -11.3, 11.26, -3.98], ["Al", -11.3, 11.27, 0.01], ["Al", -11.29, 14.09, 0.0], ["Al", -11.3, 14.1, 3.97], ["Al", -8.48, 11.27, -7.98], ["Al", -8.46, 2.83, -4.0], ["Al", -8.47, 2.81, 0.01], ["Al", -8.45, 14.1, -3.97], ["Al", -8.45, 5.64, -3.99], ["Al", -8.45, 5.62, 0.02], ["Al", -8.47, 8.47, -7.99], ["Al", -8.46, 8.45, -3.98], ["Al", -8.46, 8.44, -0.01], ["Al", -8.49, 8.48, 3.99], ["Al", -8.46, 8.49, 7.99], ["Al", -8.48, 11.3, 3.96], ["Al", -8.49, 11.3, 8.0], ["Al", -8.46, 14.1, -0.01], ["Al", -8.47, 14.12, 3.97], ["Al", -8.49, 16.93, 3.96], ["Al", -5.65, 0.0, 0.0], ["Al", -5.65, 2.84, -4.0], ["Al", -5.65, 2.81, 0.01], ["Al", -5.62, 14.09, -3.99], ["Al", -5.63, 5.64, -4.0], ["Al", -5.64, 5.62, 0.02], ["Al", -5.61, 5.62, 4.01], ["Al", -5.62, 5.65, 7.99], ["Al", -5.66, 8.47, -8.01], ["Al", -5.63, 8.45, -3.99], ["Al", -5.64, 8.44, 0.03], ["Al", -5.63, 8.48, 7.98], ["Al", -5.63, 11.26, -3.98], ["Al", -5.63, 11.27, 0.0], ["Al", -5.67, 11.28, 3.97], ["Al", -5.66, 11.3, 8.0], ["Al", -5.62, 14.09, 0.0], ["Al", -5.67, 14.1, 3.99], ["Al", -5.66, 16.92, 3.98], ["Al", -2.85, 0.01, -0.02], ["Al", -2.83, 2.83, 0.0], ["Al", -2.81, 14.07, -4.01], ["Al", -2.83, 5.66, -4.0], ["Al", -2.81, 5.63, 0.01], ["Al", -2.81, 5.62, 3.99], ["Al", -2.82, 8.46, -4.0], ["Al", -2.82, 8.45, 0.02], ["Al", -2.82, 11.27, -4.0], ["Al", -2.82, 11.27, 0.02], ["Al", -0.02, 0.01, -0.01], ["Ti", -15.55, 15.49, -2.02], ["Ti", -15.54, 7.07, 2.01], ["Ti", -15.56, 7.08, 6.0], ["Ti", -16.86, 5.67, 4.0], ["Ti", -9.88, 9.87, -9.98], ["Ti", -15.54, 9.87, 1.96], ["Ti", -15.53, 9.87, 6.03], ["Ti", -15.53, 12.67, -1.95], ["Ti", -15.53, 12.7, 1.97], ["Ti", -9.87, 4.24, -5.99], ["Ti", -15.52, 15.52, 2.03], ["Ti", -12.7, 1.43, -2.01], ["Ti", -12.7, 12.67, -6.0], ["Ti", -12.69, 4.23, -1.98], ["Ti", -12.68, 4.2, 2.02], ["Ti", -12.72, 15.49, -1.99], ["Ti", -12.72, 7.06, -6.02], ["Ti", -12.7, 7.03, -1.98], ["Ti", -12.69, 7.02, 2.01], ["Ti", -12.71, 7.06, 5.98], ["Ti", -14.11, 5.65, 4.01], ["Ti", -12.71, 7.08, 9.97], ["Ti", -12.72, 9.86, -6.02], ["Ti", -12.73, 9.84, -1.99], ["Ti", -12.72, 9.85, 2.04], ["Ti", -12.71, 9.88, 5.94], ["Ti", -14.14, 8.43, 4.0], ["Ti", -7.06, 1.42, -1.99], ["Ti", -12.73, 12.66, -1.97], ["Ti", -12.71, 12.69, 2.01], ["Ti", -12.68, 12.69, 5.97], ["Ti", -12.7, 15.52, 1.97], ["Ti", -7.03, 7.05, -5.99], ["Ti", -9.87, 1.42, -2.03], ["Ti", -9.87, 12.67, -5.92], ["Ti", -9.87, 4.22, -2.01], ["Ti", -9.86, 4.22, 2.05], ["Ti", -9.89, 15.51, -1.98], ["Ti", -9.86, 7.04, -6.03], ["Ti", -11.33, 5.64, -8.0], ["Ti", -9.88, 7.0, -1.97], ["Ti", -9.86, 7.01, 2.01], ["Ti", -9.89, 7.08, 6.03], ["Ti", -9.88, 7.07, 9.93], ["Ti", -9.87, 9.87, -5.97], ["Ti", -11.31, 8.39, -8.0], ["Ti", -9.91, 9.82, -1.98], ["Ti", -9.88, 9.88, 1.95], ["Ti", -9.9, 9.93, 5.98], ["Ti", -4.25, 1.44, -2.0], ["Ti", -9.91, 12.68, -2.0], ["Ti", -9.87, 12.68, 1.97], ["Ti", -9.89, 12.71, 5.94], ["Ti", -11.34, 11.24, 3.97], ["Ti", -9.88, 15.54, 1.93], ["Ti", -4.24, 7.07, -6.02], ["Ti", -7.06, 12.67, -5.93], ["Ti", -7.05, 4.22, -1.99], ["Ti", -7.06, 4.22, 2.05], ["Ti", -7.01, 15.5, -1.99], ["Ti", -7.04, 7.0, -2.0], ["Ti", -7.06, 7.03, 2.06], ["Ti", -7.03, 7.1, 5.98], ["Ti", -8.42, 5.68, 4.08], ["Ti", -7.07, 7.06, 9.96], ["Ti", -8.45, 5.65, 7.92], ["Ti", -7.05, 9.87, -5.94], ["Ti", -7.02, 9.82, -1.99], ["Ti", -7.06, 9.88, 1.97], ["Ti", -7.07, 9.92, 5.96], ["Ti", -7.08, 9.89, 10.0], ["Ti", -7.01, 12.69, -1.99], ["Ti", -8.47, 11.28, -3.9], ["Ti", -7.05, 12.7, 1.92], ["Ti", -8.47, 11.29, -0.08], ["Ti", -7.07, 12.71, 6.03], ["Ti", -1.42, 4.24, -2.05], ["Ti", -7.05, 15.52, 1.93], ["Ti", -7.09, 15.51, 6.01], ["Ti", -1.46, 9.88, -6.05], ["Ti", -4.23, 12.67, -6.0], ["Ti", -4.25, 4.24, -1.97], ["Ti", -4.21, 4.21, 1.98], ["Ti", -4.19, 15.47, -1.99], ["Ti", -4.24, 7.05, -1.98], ["Ti", -4.21, 7.04, 2.03], ["Ti", -4.19, 7.05, 5.98], ["Ti", -18.33, 4.24, 5.99], ["Ti", -4.24, 9.86, -6.0], ["Ti", -4.2, 9.85, -1.99], ["Ti", -4.23, 9.86, 2.04], ["Ti", -4.27, 9.86, 5.96], ["Ti", -5.68, 8.42, 3.98], ["Ti", -18.36, 7.06, 5.99], ["Ti", -4.18, 12.68, -1.99], ["Ti", -4.23, 12.7, 2.01], ["Ti", -18.38, 9.89, 1.99], ["Ti", -12.73, 1.43, -6.0], ["Ti", -4.23, 15.5, 2.0], ["Ti", -18.37, 12.69, 2.03], ["Ti", -12.73, 7.07, -9.99], ["Ti", -1.43, 1.42, 1.97], ["Ti", -15.51, 1.42, -1.98], ["Ti", -15.51, 12.66, -6.01], ["Ti", -1.43, 7.05, -2.01], ["Ti", -15.5, 4.22, -2.0], ["Ti", -15.5, 4.2, 2.03], ["Ti", -15.55, 7.07, -5.96], ["Ti", -15.51, 7.04, -2.01], ["Ti", -15.52, 9.87, -5.98], ["Ti", -15.52, 9.87, -1.97], ["Ti", -12.71, 9.87, -9.98], ["Ti", -12.71, 4.23, -6.04], ["Ti", -14.06, 2.88, -8.0]]}, "run_times": ["relaxations with the learned potential PET-MAD, and not DFT, 4 runs (204 atoms): 41 to 51 s each on 4 vCPUs (AMD EPYC).", "PBEsol relaxation, in VASP, 4 runs (204 atoms): 666 to 2,211 s each on 32 vCPUs (AMD EPYC, Intel Xeon).", "r²SCAN single point with optical matrix elements, in VASP, 6 runs (204 atoms): 2,502 to 5,712 s each on 32 vCPUs (AMD EPYC, Intel Xeon).", "PBEsol single point with optical matrix elements, in VASP, 6 runs (204 atoms): 1,374 to 2,364 s each on 32 vCPUs (AMD EPYC, Intel Xeon).", "LDA single point with optical matrix elements, in VASP, 6 runs (204 atoms): 1,421 to 4,273 s each on 32 vCPUs (AMD EPYC, Intel Xeon)."]}